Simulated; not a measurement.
{"formula": "In2Mo3O12", "space_group": "Pbcn", "property": "lattice thermal conductivity", "of": {"temperature_K": 600}, "method": {"name": "the phonons' Boltzmann equation by relaxation times, with three-phonon and isotope scattering, and wave-like tunnelling between branches, on forces from r²SCAN", "program": "The DFT code and phono3py 4.13, with our own scripts for the force constants", "known_error": "In our tests near 300 K, some in PBEsol, crystals that were too anharmonic for this method or had imaginary modes came out at 0.3 to 4 times the measured value."}, "notes": ["The crystal is taken as perfectly ordered, and any mixing of its elements on one kind of site, as in a solid solution, would usually lower the conductivity, and greatly if their masses differ widely.", "An element's sites are numbered in the order in which the structure lists them.", "The remaining notes are on the crystal's structure and ground state.", "In a wide-gap oxide of Ti, V, Nb, Ta, Mo or W, the gap in r²SCAN is typically 0 to 15% below the measured edge of absorption, by our tests."], "caution": "Some of these results are doubtful; see the notes after them.", "values": {"conductivity_W_per_m_K": null}, "structure": {"cell": {"a": 13.344, "b": 9.674, "c": 9.767}, "sites": [["In", "8d", 0.1193, 0.2492, 0.0373], ["Mo", "4c", 0, 0.9751, 0.25], ["Mo", "8d", 0.1456, 0.3998, 0.3789], ["O", "8d", 0.028, 0.3271, 0.4162], ["O", "8d", 0.0564, 0.1285, 0.8763], ["O", "8d", 0.0926, 0.0811, 0.1754], ["O", "8d", 0.141, 0.4198, 0.9033], ["O", "8d", 0.1755, 0.3666, 0.206], ["O", "8d", 0.2363, 0.3264, 0.4879]], "relaxed_in": "r²SCAN", "starting_structure": "a calculated one from the Materials Cloud three-dimensional crystals database, as copied in the data set Massive Atomic Diversity"}, "ground_state": {"method": "r²SCAN", "program": "dft", "energy_above_hull_meV_per_atom": 0, "magnetic_order": "none"}, "notes_on_the_results": {"notes": ["The conductivity isn't settled, since the fitted force constants give imaginary phonons, among them one of 23i cm⁻¹ at Γ, with 91% of its kinetic energy on O (25% on O4 and 17% on O1), so the crystal may be unstable at 0 K in this method, though the error from the fit or the k-points can be as large in a soft mode.", "With the imaginary modes simply left out, phono3py gives 0.85 W/(m K) at 600 K, as a mean over directions, with principal values from 0.78 to 0.92. That is by relaxation times and tunnelling, and without four-phonon scattering. It may be far off, and counts as no value. In our test in DFT, five real crystals with modes of up to 110i cm⁻¹ came out at 0.3 to 1.9 times their measured conductivities.", "Its harmonic spectrum, by frozen waves, leaves it unsettled whether any mode is imaginary. The lowest came out at 10i cm⁻¹ at Γ."]}, "run_times": {"this_property": ["Drawing of randomly displaced supercells: 8 s on 4 vCPUs (Intel Xeon).", "r²SCAN single point, 40 runs: from 23 s (204 atoms, 1 k-point) to 2.3 min (340 atoms, 2 k-points) on 16 vCPUs, summing to 39 min.", "r²SCAN DFPT permittivity and Born charges with their ground state (68 atoms, 8 k-points, further k-points of its own for the field's response): 74 s on 16 vCPUs (AMD EPYC).", "phono3py, harmonic phonons, after a fit of force constants to given forces (68 atoms, 75 q-points): 8.9 min on 16 vCPUs (AMD EPYC).", "phono3py, phonon Boltzmann transport by relaxation times with three-phonon scattering, after a fit of force constants to given forces (68 atoms, 75 q-points): 19 min on 16 vCPUs (AMD EPYC).", "Together these used 18 vCPU-hours."]}}